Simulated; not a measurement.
{"formula": "NiGe", "space_group": "P6_3/mmc", "property": "surface energy and work function", "of": {"face": "(0 0 0 1)", "termination": "half a plane of Ni, with Ge at 1.22 Å beneath it as cut"}, "method": {"name": "r²SCAN on a slab", "program": "dft", "known_error": "In our r²SCAN tests, work functions were 0.2 eV too low on average and up to 0.7 (37 faces of 16 crystals), and five elements' mean surface energies within 21% of measurement; compounds' are untested."}, "notes": ["The slab has no spin, so any moment that Ni would take up at the face is left out.", "The surface stress is rough: in our test on one face of a metal, it went from 0.8 to 1.9 N/m with the mesh and the thickness.", "The cut leaves half of one plane on each side, and a face that ends in a whole plane can have very different values.", "The cut breaks 26.6 Ni–Ge (2.41 Å) and 8.9 Ni–Ni (2.44 Å) bonds per nm², for the two new faces together.", "The slab is bare and stoichiometric. A learned potential (PET-OMat) chose its cut and starting positions, from which r²SCAN relaxed it. A reconstruction may have been missed, and no other thickness was tried."], "structure": {"cell": {"a": 3.609, "c": 4.879}, "sites": [["Ni", "2a", 0, 0, 0], ["Ge", "2c", "1/3", "2/3", 0.25]], "relaxed_in": "r²SCAN", "starting_structure": "a calculated one from the Alexandria database", "slab": {"atoms": 24, "thickness_A": 14.6, "surface_cell": {"a": 3.61, "b": 6.25, "gamma": 90.0}}}, "values": {"surface_energy_J_per_m2": 2.04, "work_function_eV": 4.33, "tensile_surface_stress_averaged_over_directions_N_per_m": 5.9, "outer_atoms_move_out_from_slab_middle_A": {"Ni": -0.04}}, "ground_state": {"method": "r²SCAN", "program": "dft", "energy_above_hull_meV_per_atom": 28, "magnetic_order": "none"}, "notes_on_the_results": {"notes": ["Another cut of this face gives 2.11 J/m², as the mean of its two sides.", "Another cut of this face gives 2.02 J/m².", "The remaining notes are on the crystal's structure and ground state.", "The crystal lies 28 meV per atom above another structure of this formula, a measured one (COD 9008935) in space group Pnma."]}, "run_times": {"this_property": ["The learned potential PET-OMat, first guess at the structure, which DFT may not use (4 atoms): 9 s on 4 vCPUs (Intel Xeon).", "The learned potential PET-OMat, screening and relaxations of candidate slabs, 3 runs (at most 112 atoms): from 23 s (1 face) to 3.3 min (13 faces) on 16 vCPUs, summing to 4.3 min.", "r²SCAN relaxation in a fixed cell, 5 runs (cell with vacuum): from 12 s (12 atoms, 100 k-points, 5 steps) to 2.2 min (48 atoms, 30 k-points, 7 steps) on 16 vCPUs (AMD EPYC), summing to 4.4 min.", "r²SCAN single point, 6 runs: from 13 s (8 atoms, 1,890 k-points) to 88 s (48 atoms, 72 k-points, cell with vacuum) on 16 vCPUs (AMD EPYC), summing to 4.1 min.", "r²SCAN single point, 3 runs: from 16 s (4 atoms, 3,150 k-points) to 27 s (4 atoms, 3,780 k-points) on 4 vCPUs (AMD EPYC), summing to 68 s.", "Together these used 3.5 vCPU-hours.", "These runs were for 5 cuts of its faces together."]}}